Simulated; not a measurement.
{"material": "amorphous SiO₂/largely crystalline HfO₂ with an oxide layer of 50% Al and 50% La", "family": "dipole layers between amorphous silica and largely crystalline hafnia", "design": {"dopant": "Al", "codopant": "La", "share": 50}, "added_cations_1e14_per_cm2": {"Al": 3.63, "La": 3.63}, "method": "Learned potentials made this structure. NEP89 quenched the two films, and PET-MAD relaxed them, and then, with every mass set to 25 u, melted the middle of the stack at 5000 K, held it at 3200 K for 4.5 ps, cooled it to 1400 K in 9 ps and then to 100 K, and relaxed it. r²SCAN at 500 eV (PAW, Γ point, dipole correction) then relaxed it for up to 12 steps, towards 0.12 eV/Å. Atoms tagged 0 stayed where the potentials put them, and those tagged 2 moved as one body. The undoped stacks' and crystalline oxides' values were calculated beforehand in the DFT code, with the same PAW files. A threshold shift is the vacuum step of a blank, which is the same stack with a layer of HfO₂, less this stack's.", "check_against_measurements": "This method missed its check: for six elements, differences between mean shifts were 0.32 V off, where 0.25 was allowed and predicting no change gives 0.44. That supports a large change's direction, and not its size. The other quantities are unchecked. Measured with Al alone, in other stacks: +40 mV for each 10¹⁴/cm² (Suarez-Segovia et al., IEEE Electron Device Letters), and +0.12 V for 0.56 nm of its oxide (Zheng et al., IEEE Transactions on Electron Devices, 2022).", "limits": "There is no silicon channel, gate metal or fixed charge, and the layer was put at the interface by hand. The potentials have no explicit long-range electrostatics. PET-MAD's energies favour large dipoles more than r²SCAN's do, so it probably exaggerates differences between layers. The slab's free faces can set its gap. The melt's height is fixed by an assumed volume for each oxide, which the added thickness mostly repeats.", "note": "This is one small glass. Its step scatters from glass to glass by 0.6 to 1.2 V, depending on the layer, so only the mean of many is a prediction. A state's shares are as the DFT code divides it among the atoms, and another division would give other shares.", "zero_of_the_shifts": "The blank only adds HfO₂ to HfO₂, which should shift nothing, yet its vacuum step lies 0.26 ± 0.05 V from that of the stack with no layer, for an unknown cause. So the zero of these shifts is unsure by about that much, and those from the blank were mostly more negative than the measured ones.", "threshold_shift_of_all_cells_V": {"mean": -0.405, "standard_error": 0.08, "cells": 128, "mean_from_the_stack_with_no_layer": -0.14}, "r2SCAN": {"vacuum_step_hafnia_less_silica_eV": -0.825, "slab_gap_eV": 4.045, "highest_filled_state_shares": {"O": 0.95, "Si": 0.01, "Hf": 0.01, "La": 0.02, "Al": 0.01}, "lowest_empty_state_shares": {"O": 0.38, "Si": 0.0, "Hf": 0.6, "La": 0.01, "Al": 0.0}, "threshold_shift_V": -1.016, "largest_force_left_eV_per_angstrom": 0.077, "dopants": {"Al": {"effective_coordination_number": 4.18, "oxygen_bond_angstrom": 1.78, "share_of_its_oxygens_on_Si": 0.33, "share_of_its_oxygens_on_Hf": 0.53}, "La": {"effective_coordination_number": 5.83, "oxygen_bond_angstrom": 2.48, "share_of_its_oxygens_on_Si": 0.53, "share_of_its_oxygens_on_Hf": 0.47}}, "Si_O_Si_bridges": 41, "oxygens_on_one_Si": 14, "O_O_bonds": 0}, "structure_from_the_learned_potentials": {"cell_angstrom": [10.5, 10.5, 29.0], "elements": "O Si O Si O O Si Si O Si O Si O O O O Si O O O O Si Si O O O Si O O O O O Si O O O O Si O O O O Si O O Si Si Si O O O Si O O Si O O O O O O Si Si O O O O O Si Si Si Si O Hf O O Hf O O O Hf Hf O O O Hf O Hf O Hf O O Hf O O O O Hf O O O O O Hf Hf O O Hf Hf O O Hf Hf O Hf O O Hf O O O O O O O O Hf O Hf O Hf O O O O O O Hf O O O Hf Hf Hf O La O Al O O Al O Al La O O O La O La O O O Al", "tags": "00111000011111000101011110011001010101110110101111110011011000000000001111222222211212111121222212111111212122222222212111122221112212121111211111111111111111111111", "positions_angstrom": [[10.264, 2.8, 5.404], [2.263, 7.018, 6.949], [8.987, 6.026, 10.352], [8.641, 10.189, 11.573], [3.591, 7.377, 11.166], [3.798, 2.827, 8.194], [10.419, 5.594, 7.444], [8.931, 3.667, 5.913], [3.517, 6.931, 5.946], [0.975, 8.396, 18.201], [5.088, 1.341, 10.05], [4.274, 2.69, 9.758], [7.61, 4.361, 11.569], [5.079, 9.412, 10.818], [2.628, 7.058, 8.529], [5.298, 7.05, 7.77], [6.586, 6.3, 8.362], [8.446, 0.836, 12.721], [7.691, 7.498, 8.427], [8.58, 8.737, 12.319], [1.378, 5.684, 6.766], [7.836, 1.068, 14.205], [4.201, 8.688, 11.987], [8.952, 2.954, 9.915], [10.17, 0.1, 10.911], [4.754, 1.205, 6.252], [3.985, 2.627, 6.589], [7.429, 10.467, 10.442], [2.123, 1.848, 12.967], [5.816, 10.239, 8.223], [1.142, 0.468, 6.035], [0.503, 5.201, 20.204], [9.658, 3.0, 8.474], [2.934, 9.489, 12.613], [2.437, 2.69, 6.041], [2.209, 4.549, 12.685], [10.167, 6.987, 8.221], [6.114, 4.913, 11.089], [5.279, 3.836, 10.26], [5.07, 8.264, 13.309], [7.506, 3.908, 5.127], [1.41, 8.506, 10.476], [5.903, 10.452, 9.874], [3.308, 9.922, 7.345], [10.277, 4.275, 11.737], [5.055, 7.336, 6.182], [0.329, 9.531, 9.862], [9.022, 7.273, 9.285], [6.372, 5.991, 9.911], [6.718, 2.21, 14.233], [9.419, 8.723, 9.75], [0.978, 5.368, 11.972], [1.452, 8.335, 6.441], [1.031, 9.946, 8.441], [2.34, 7.224, 10.129], [2.978, 2.856, 10.715], [5.306, 8.948, 5.959], [1.56, 5.864, 10.54], [5.629, 5.627, 12.417], [5.923, 6.235, 5.317], [10.247, 4.506, 8.627], [1.723, 9.815, 7.019], [6.281, 4.722, 5.888], [6.855, 5.044, 7.377], [4.933, 3.802, 5.96], [8.547, 2.899, 7.296], [9.44, 5.187, 6.223], [0.447, 2.175, 7.889], [0.943, 2.064, 6.32], [4.836, 10.209, 6.917], [2.892, 3.068, 12.335], [9.013, 4.372, 10.754], [6.371, 5.57, 17.966], [2.357, 5.14, 19.425], [0.646, 6.422, 23.81], [0.64, 8.864, 23.871], [9.395, 2.476, 23.448], [2.391, 6.471, 21.851], [4.141, 6.421, 23.808], [2.392, 1.224, 21.867], [2.391, 7.717, 23.44], [4.162, 9.587, 18.132], [9.163, 0.25, 17.986], [9.392, 9.196, 22.058], [10.068, 8.315, 19.084], [5.894, 2.476, 23.449], [4.186, 0.358, 20.051], [0.694, 5.629, 16.449], [8.14, 4.801, 14.765], [3.847, 3.041, 17.567], [5.889, 6.475, 21.85], [2.515, 4.594, 17.487], [0.644, 5.059, 22.333], [2.392, 3.942, 22.052], [7.643, 8.864, 23.873], [0.643, 3.621, 23.867], [7.814, 2.508, 19.583], [9.392, 7.72, 23.441], [9.439, 5.889, 17.814], [4.42, 8.882, 16.322], [4.807, 8.045, 19.113], [7.641, 7.688, 19.674], [5.565, 2.941, 18.632], [6.117, 1.26, 19.744], [4.142, 10.31, 22.349], [0.578, 0.171, 20.347], [9.395, 6.472, 21.854], [9.477, 1.299, 19.677], [7.644, 10.312, 22.351], [5.894, 3.946, 22.054], [7.644, 1.179, 23.826], [2.393, 2.474, 23.449], [0.642, 10.311, 22.35], [9.396, 3.942, 22.05], [7.646, 5.058, 22.33], [0.646, 1.177, 23.826], [4.14, 8.862, 23.869], [7.899, 9.25, 18.392], [4.144, 1.176, 23.825], [7.298, 10.164, 14.818], [4.207, 5.401, 20.153], [7.663, 5.134, 20.113], [0.092, 3.805, 15.979], [5.894, 9.2, 22.062], [7.646, 3.621, 23.864], [5.893, 1.228, 21.867], [5.892, 7.718, 23.44], [6.446, 6.756, 14.974], [5.957, 8.748, 15.118], [2.168, 9.429, 18.713], [4.142, 5.058, 22.332], [2.391, 9.197, 22.058], [7.404, 8.152, 16.828], [9.393, 1.223, 21.868], [3.138, 1.179, 17.668], [7.641, 6.424, 23.804], [6.121, 10.422, 18.204], [2.209, 1.176, 19.656], [1.539, 6.829, 18.225], [7.968, 3.842, 17.09], [4.142, 3.619, 23.865], [9.358, 6.459, 19.706], [7.827, 6.012, 16.434], [5.89, 6.546, 19.685], [9.019, 1.732, 15.167], [1.049, 8.213, 14.391], [0.618, 8.896, 16.713], [8.869, 3.448, 15.633], [7.713, 10.492, 20.218], [9.75, 6.708, 15.396], [5.012, 2.256, 14.397], [0.552, 2.027, 18.678], [2.79, 0.402, 13.673], [8.33, 6.537, 13.145], [2.126, 6.325, 15.199], [4.522, 3.398, 15.712], [4.332, 0.679, 14.426], [0.462, 0.966, 16.446], [1.486, 10.441, 14.743], [4.335, 5.504, 14.273], [0.322, 6.568, 12.79], [4.332, 3.271, 13.079], [2.856, 3.116, 19.518], [7.166, 3.95, 18.647]]}, "structure_after_r2SCAN": {"cell_angstrom": [10.5, 10.5, 29.0], "elements": "O Si O Si O O Si Si O Si O Si O O O O Si O O O O Si Si O O O Si O O O O O Si O O O O Si O O O O Si O O Si Si Si O O O Si O O Si O O O O O O Si Si O O O O O Si Si Si Si O Hf O O Hf O O O Hf Hf O O O Hf O Hf O Hf O O Hf O O O O Hf O O O O O Hf Hf O O Hf Hf O O Hf Hf O Hf O O Hf O O O O O O O O Hf O Hf O Hf O O O O O O Hf O O O Hf Hf Hf O La O Al O O Al O Al La O O O La O La O O O Al", "tags": "00111000011111000101011110011001010101110110101111110011011000000000001111222222211212111121222212111111212122222222212111122221112212121111211111111111111111111111", "positions_angstrom": [[10.264, 2.8, 5.404], [2.263, 7.018, 6.949], [8.924, 5.992, 10.309], [8.645, 10.403, 11.539], [3.495, 7.43, 11.207], [3.798, 2.827, 8.194], [10.419, 5.594, 7.444], [8.931, 3.667, 5.913], [3.517, 6.931, 5.946], [0.87, 8.814, 17.93], [4.964, 1.306, 10.083], [4.222, 2.698, 9.761], [7.555, 4.34, 11.552], [5.131, 9.322, 10.686], [2.628, 7.058, 8.529], [5.298, 7.05, 7.77], [6.586, 6.3, 8.362], [8.456, 1.15, 12.572], [7.691, 7.498, 8.427], [8.709, 9.024, 12.408], [1.378, 5.684, 6.766], [7.798, 1.41, 14.039], [4.148, 8.816, 11.88], [8.896, 2.942, 9.883], [10.145, 0.215, 10.791], [4.754, 1.205, 6.252], [3.985, 2.627, 6.589], [7.406, 10.554, 10.425], [2.052, 2.077, 12.959], [5.816, 10.239, 8.223], [1.142, 0.468, 6.035], [0.45, 5.668, 19.946], [9.658, 3.0, 8.474], [2.968, 9.808, 12.34], [2.437, 2.69, 6.041], [2.109, 4.737, 12.638], [10.167, 6.987, 8.221], [6.074, 4.902, 11.066], [5.28, 3.809, 10.228], [4.98, 8.424, 13.222], [7.506, 3.908, 5.127], [1.377, 8.555, 10.479], [5.883, 10.484, 9.852], [3.308, 9.922, 7.345], [10.259, 4.236, 11.661], [5.055, 7.336, 6.182], [0.293, 9.56, 9.84], [9.021, 7.263, 9.277], [6.343, 5.984, 9.896], [6.673, 2.54, 14.033], [9.411, 8.696, 9.799], [0.83, 5.449, 11.897], [1.452, 8.335, 6.441], [1.031, 9.946, 8.441], [2.286, 7.26, 10.116], [2.903, 2.984, 10.654], [5.306, 8.948, 5.959], [1.46, 5.922, 10.474], [5.641, 5.753, 12.334], [5.923, 6.235, 5.317], [10.247, 4.506, 8.627], [1.723, 9.815, 7.019], [6.281, 4.722, 5.888], [6.855, 5.044, 7.377], [4.933, 3.802, 5.96], [8.547, 2.899, 7.296], [9.44, 5.187, 6.223], [0.447, 2.175, 7.889], [0.943, 2.064, 6.32], [4.836, 10.209, 6.917], [2.804, 3.269, 12.263], [8.953, 4.339, 10.745], [6.294, 5.978, 17.739], [2.288, 5.624, 19.165], [0.584, 6.889, 23.541], [0.578, 9.33, 23.603], [9.333, 2.942, 23.18], [2.329, 6.938, 21.582], [4.079, 6.888, 23.54], [2.33, 1.69, 21.598], [2.329, 8.184, 23.172], [4.084, 10.018, 17.878], [9.104, 0.653, 17.73], [9.33, 9.663, 21.789], [10.029, 8.731, 18.898], [5.832, 2.942, 23.18], [4.114, 0.798, 19.792], [0.648, 6.03, 16.218], [8.106, 5.093, 14.533], [3.778, 3.497, 17.341], [5.827, 6.942, 21.582], [2.462, 5.066, 17.206], [0.582, 5.525, 22.064], [2.33, 4.408, 21.783], [7.581, 9.331, 23.604], [0.581, 4.087, 23.599], [7.75, 2.936, 19.325], [9.33, 8.186, 23.173], [9.416, 6.293, 17.593], [4.396, 9.216, 16.137], [4.714, 8.502, 18.902], [7.565, 8.13, 19.415], [5.492, 3.381, 18.408], [6.051, 1.695, 19.482], [4.08, 10.777, 22.08], [0.524, 0.63, 20.079], [9.333, 6.938, 21.586], [9.419, 1.733, 19.394], [7.582, 10.778, 22.083], [5.832, 4.413, 21.785], [7.582, 1.645, 23.557], [2.331, 2.94, 23.181], [0.58, 10.777, 22.081], [9.334, 4.408, 21.781], [7.584, 5.525, 22.062], [0.584, 1.643, 23.557], [4.079, 9.329, 23.601], [7.805, 9.688, 18.144], [4.082, 1.643, 23.556], [7.251, 10.508, 14.632], [4.141, 5.846, 19.887], [7.594, 5.568, 19.861], [0.058, 4.214, 15.744], [5.832, 9.667, 21.793], [7.584, 4.087, 23.595], [5.831, 1.694, 21.598], [5.83, 8.185, 23.172], [6.397, 7.051, 14.799], [5.945, 9.058, 14.98], [2.046, 9.915, 18.34], [4.08, 5.524, 22.064], [2.33, 9.663, 21.79], [7.315, 8.537, 16.607], [9.331, 1.689, 21.6], [3.1, 1.635, 17.41], [7.579, 6.89, 23.535], [6.046, 10.859, 17.938], [2.148, 1.642, 19.399], [1.515, 7.286, 17.958], [7.926, 4.249, 16.875], [4.08, 4.086, 23.597], [9.283, 6.895, 19.458], [7.795, 6.36, 16.2], [5.816, 6.995, 19.423], [8.985, 2.073, 14.993], [0.557, 8.56, 14.041], [0.371, 9.24, 16.465], [8.856, 3.794, 15.444], [7.648, 10.933, 19.951], [9.576, 7.076, 15.191], [4.971, 2.573, 14.233], [0.485, 2.45, 18.386], [2.798, 0.599, 13.534], [8.059, 6.699, 12.925], [1.934, 6.774, 14.871], [4.464, 3.773, 15.49], [4.318, 0.979, 14.283], [0.469, 1.245, 16.207], [1.484, 10.595, 14.556], [4.128, 5.87, 14.075], [0.073, 6.637, 12.616], [4.269, 3.531, 12.904], [2.754, 3.581, 19.247], [7.09, 4.38, 18.42]]}, "run_times": ["melt and quench of 2 cells with the learned potential PET-MAD, 64 runs (164 atoms): 2,289 to 4,539 s each on 4 vCPUs (AMD EPYC, Intel Xeon).", "r²SCAN relaxation, 128 runs (164 atoms): 127 to 995 s each on 16 vCPUs (AMD EPYC, Intel Xeon).", "HSE06 single point, 4 runs (164 atoms): 463 to 758 s each on 16 vCPUs (AMD EPYC)."]}